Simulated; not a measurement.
{"material": "amorphous Y₀.₇Ti₀.₃O₁.₄₁N₀.₁₆ on GaN", "family": "amorphous insulators on GaN and silicon carbide", "design": {"channel": "GaN", "host": "Y", "guest": "Ti", "share": 0.3, "nitrogen": 0.1}, "what": "one cell of amorphous Y₀.₇Ti₀.₃O₁.₄₁N₀.₁₆", "formula": "Ti12Y28N6O57", "method": "Quenched from the melt with the learned potential PET-MAD, which also gave the vibrations, and relaxed with its cell in r²SCAN (our DFT code). The gap with vibrations is from one snapshot, so its difference from the gap at rest is noisy. A gap is at Γ. It passes over one filled level for every 20 anions, and up to as many empty ones that are spread over fewer than ten atoms. The optical permittivity is from r²SCAN in VASP.", "check_against_measurements": {"summary": "Barriers for holes were compared with 18 photoemission values from three groups, mostly of simple oxides on GaN. A change of insulator within one group's values was 0.63 eV off, against 1.03 eV for predicting no change, but among the metal oxides alone it was hardly better than predicting no change. Barriers for electrons failed the same check (1.6 eV off, no better than no change), and oxynitrides, the interface's own dipole and the other properties are unchecked.", "properties": {"barrier for holes": {"bar": "missed, with an error in a change of 0.63 eV, where 0.5 was allowed and predicting no change gives 1.03", "least_change_taken_as_resolved": "0.65 eV"}}, "failed": {"barrier for electrons": "an error in a change of 1.63 eV, against a bar of 0.50 and 1.60 for predicting no change"}}, "known_limit": "Against 12 measured cases on GaN and SiC, ten of this method's conduction edges were within about 0.8 eV, as often high as low. MgO's was about 3 eV too low, and that of an oxide of Al and Ti 1.5 eV too high. So a change in the barrier for electrons between insulators was no better than predicting none.", "caveats": ["By our own rule, a cell is partly crystallised if its cations' strongest Bragg peak is over half a perfect crystal's. Glassy ones have 0.15 to 0.4 of it, and some lie between.", "The hybrid's gaps of these glasses can miss those of real films by about 2 eV either way. Silica's is 9.9 eV against a measured 8.9 (Afanas'ev and Stesmans, 2000), and MgO's barriers on GaN are 2.3 eV for holes and 0.1 for electrons, against a measured 1.2 and 2.8 (Supardan and colleagues, 2019)."], "quench_ps": 13.8, "partly_crystallised": false, "density_g_cm3": 4.52, "optical_permittivity_zz": 4.128, "gap_ev": {"r2scan": 3.609, "hse06": 4.418, "dielectric_dependent_pbe0": 5.109, "dielectric_dependent_pbe0_with_vibrations": 5.029}, "cations": {"Ti": {"anions_around": 5.25, "median_bond_angstrom": 1.92}, "Y": {"anions_around": 6.429, "median_bond_angstrom": 2.294}}, "largest_force_left_ev_angstrom": 0.056, "structure_from_learned_potential": {"lattice_angstrom": [[11.432, 0.0, 0.0], [0.0, 11.432, 0.0], [0.0, 0.0, 11.432]], "sites_fractional": [["Ti", 0.2871, 0.7751, 0.6421], ["Ti", 0.9338, 0.6058, 0.0484], ["O", 0.5487, 0.9147, 0.4882], ["Y", 0.31, 0.1891, 0.59], ["O", 0.1929, 0.8764, 0.7557], ["O", 0.7477, 0.6041, 0.1082], ["O", 0.3952, 0.6623, 0.601], ["Y", 0.4099, 0.9385, 0.3678], ["O", 0.5767, 0.2573, 0.646], ["N", 0.2992, 0.722, 0.1372], ["Ti", 0.4824, 0.7219, 0.1983], ["O", 0.5409, 0.7276, 0.0297], ["Y", 0.5588, 0.3585, 0.857], ["O", 0.1592, 0.8967, 0.0259], ["Y", 0.0788, 0.0169, 0.1468], ["Y", 0.0219, 0.2929, 0.6278], ["Y", 0.1324, 0.9684, 0.4467], ["Y", 0.8305, 0.9934, 0.465], ["O", 0.2297, 0.556, 0.3234], ["O", 0.6596, 0.1035, 0.0579], ["Ti", 0.4635, 0.3853, 0.0999], ["O", 0.9046, 0.6713, 0.6813], ["Y", 0.2664, 0.5011, 0.6901], ["O", 0.276, 0.4012, 0.1106], ["O", 0.4829, 0.5537, 0.1772], ["Y", 0.4945, 0.6555, 0.7801], ["O", 0.6268, 0.7571, 0.6665], ["O", 0.6993, 0.8908, 0.8737], ["O", 0.6559, 0.5614, 0.8619], ["N", 0.4627, 0.4634, 0.7145], ["O", 0.9402, 0.5181, 0.1935], ["Ti", 0.2963, 0.8804, 0.1024], ["O", 0.3869, 0.9518, 0.9645], ["Y", 0.5742, 0.7188, 0.4821], ["O", 0.8502, 0.5901, 0.4156], ["Y", 0.0546, 0.021, 0.7366], ["Y", 0.9779, 0.7129, 0.5089], ["Y", 0.8785, 0.2319, 0.9502], ["O", 0.2348, 0.9171, 0.2555], ["O", 0.886, 0.676, 0.9067], ["N", 0.5998, 0.5085, 0.48], ["Y", 0.8007, 0.8306, 0.7149], ["Y", 0.2801, 0.2348, 0.2792], ["N", 0.0889, 0.5708, 0.9999], ["O", 0.8223, 0.4054, 0.6091], ["O", 0.0202, 0.457, 0.7585], ["Y", 0.5537, 0.9509, 0.6687], ["O", 0.8932, 0.1861, 0.5184], ["O", 0.1335, 0.1143, 0.5865], ["O", 0.986, 0.9103, 0.5695], ["O", 0.1506, 0.6757, 0.6295], ["O", 0.3912, 0.3592, 0.4914], ["Y", 0.7796, 0.4131, 0.1664], ["O", 0.6168, 0.7239, 0.2896], ["Y", 0.8297, 0.513, 0.7866], ["Y", 0.0684, 0.7171, 0.8078], ["O", 0.4048, 0.0678, 0.7195], ["O", 0.1018, 0.3038, 0.3125], ["O", 0.4388, 0.2704, 0.9835], ["Y", 0.4208, 0.4994, 0.3539], ["O", 0.1992, 0.3386, 0.6236], ["O", 0.4129, 0.8412, 0.7488], ["Ti", 0.6122, 0.5709, 0.0205], ["O", 0.8528, 0.2354, 0.1475], ["O", 0.9435, 0.182, 0.7664], ["O", 0.2909, 0.8806, 0.5246], ["O", 0.1075, 0.7712, 0.3817], ["O", 0.0015, 0.0401, 0.3237], ["Ti", 0.7632, 0.4702, 0.4686], ["Y", 0.8014, 0.7314, 0.2604], ["Y", 0.2508, 0.2376, 0.9686], ["Y", 0.9223, 0.2235, 0.3331], ["O", 0.2081, 0.0934, 0.8426], ["O", 0.8087, 0.8101, 0.4391], ["O", 0.7438, 0.9025, 0.1422], ["O", 0.4468, 0.3308, 0.2518], ["N", 0.6211, 0.405, 0.0576], ["O", 0.9571, 0.8806, 0.8214], ["O", 0.2262, 0.4131, 0.8691], ["O", 0.4623, 0.8969, 0.1823], ["O", 0.4577, 0.5101, 0.9538], ["Y", 0.1164, 0.4593, 0.2059], ["Ti", 0.7746, 0.0691, 0.1535], ["Ti", 0.0679, 0.4312, 0.9108], ["Y", 0.8598, 0.8616, 0.9865], ["O", 0.7428, 0.305, 0.8295], ["O", 0.3134, 0.104, 0.413], ["O", 0.9126, 0.0426, 0.0444], ["O", 0.9408, 0.7515, 0.1243], ["N", 0.3986, 0.7238, 0.353], ["O", 0.7631, 0.0886, 0.3121], ["Ti", 0.3164, 0.972, 0.8206], ["Ti", 0.2426, 0.7188, 0.301], ["O", 0.7844, 0.3642, 0.3531], ["O", 0.2236, 0.1364, 0.1319], ["Ti", 0.5199, 0.396, 0.5828], ["Y", 0.2891, 0.5782, 0.9953], ["Y", 0.5774, 0.928, 0.0212], ["Y", 0.7616, 0.2098, 0.6639], ["O", 0.0623, 0.2872, 0.9859], ["O", 0.7401, 0.0119, 0.6406], ["O", 0.2823, 0.6532, 0.8201], ["O", 0.8914, 0.4412, 0.9654]]}, "structure_after_r2scan": {"lattice_angstrom": [[11.582, -0.07, 0.102], [-0.07, 11.225, 0.1], [0.102, 0.1, 11.475]], "sites_fractional": [["Ti", 0.2874, 0.7752, 0.643], ["Ti", 0.9367, 0.6043, 0.0516], ["O", 0.5447, 0.9205, 0.4837], ["Y", 0.3033, 0.1897, 0.586], ["O", 0.1929, 0.8765, 0.7555], ["O", 0.7483, 0.6042, 0.1072], ["O", 0.3968, 0.6628, 0.6013], ["Y", 0.4083, 0.9437, 0.365], ["O", 0.5849, 0.2564, 0.6512], ["N", 0.3027, 0.7181, 0.1398], ["Ti", 0.4842, 0.7222, 0.2009], ["O", 0.5449, 0.7311, 0.0344], ["Y", 0.5618, 0.3566, 0.8626], ["O", 0.1663, 0.8904, 0.023], ["Y", 0.0733, 0.9975, 0.1463], ["Y", 0.0218, 0.2966, 0.6234], ["Y", 0.1326, 0.9687, 0.4465], ["Y", 0.8347, 0.9956, 0.4647], ["O", 0.2345, 0.5531, 0.3292], ["O", 0.6681, 0.1074, 0.0521], ["Ti", 0.4625, 0.3853, 0.1029], ["O", 0.9021, 0.6726, 0.6823], ["Y", 0.2705, 0.5018, 0.6915], ["O", 0.269, 0.3964, 0.1142], ["O", 0.4819, 0.5526, 0.1821], ["Y", 0.4949, 0.6573, 0.7799], ["O", 0.624, 0.7644, 0.6645], ["O", 0.699, 0.8906, 0.8742], ["O", 0.6577, 0.5658, 0.8629], ["N", 0.465, 0.4616, 0.7208], ["O", 0.9386, 0.5114, 0.1933], ["Ti", 0.2991, 0.8797, 0.1012], ["O", 0.3894, 0.9552, 0.9613], ["Y", 0.5708, 0.7213, 0.4832], ["O", 0.8536, 0.5889, 0.4127], ["Y", 0.0569, 0.0223, 0.7371], ["Y", 0.9746, 0.7134, 0.5088], ["Y", 0.8777, 0.2294, 0.9496], ["O", 0.2374, 0.9117, 0.2548], ["O", 0.8893, 0.6726, 0.9088], ["N", 0.6042, 0.5081, 0.484], ["Y", 0.7979, 0.8332, 0.7138], ["Y", 0.2682, 0.2327, 0.2676], ["N", 0.0894, 0.5711, 0.0028], ["O", 0.8288, 0.4067, 0.6082], ["O", 0.0216, 0.4628, 0.762], ["Y", 0.5518, 0.9586, 0.6617], ["O", 0.8949, 0.1889, 0.5144], ["O", 0.128, 0.1165, 0.5823], ["O", 0.9842, 0.9091, 0.5698], ["O", 0.1528, 0.6743, 0.6315], ["O", 0.3952, 0.3588, 0.5023], ["Y", 0.7755, 0.4103, 0.167], ["O", 0.6158, 0.7234, 0.2918], ["Y", 0.8312, 0.5105, 0.7908], ["Y", 0.0645, 0.7155, 0.8052], ["O", 0.4012, 0.0718, 0.7128], ["O", 0.0997, 0.3089, 0.3135], ["O", 0.4351, 0.2707, 0.9875], ["Y", 0.4185, 0.4954, 0.3586], ["O", 0.1972, 0.3409, 0.6257], ["O", 0.4123, 0.8449, 0.7462], ["Ti", 0.6137, 0.5748, 0.02], ["O", 0.8547, 0.2351, 0.1457], ["O", 0.9421, 0.1819, 0.7631], ["O", 0.2892, 0.8814, 0.523], ["O", 0.109, 0.7689, 0.3833], ["O", 0.0039, 0.0391, 0.3236], ["Ti", 0.7655, 0.4681, 0.4691], ["Y", 0.7983, 0.7323, 0.2622], ["Y", 0.2485, 0.2354, 0.9666], ["Y", 0.9251, 0.2254, 0.328], ["O", 0.2097, 0.0965, 0.836], ["O", 0.8098, 0.8099, 0.4383], ["O", 0.7395, 0.8997, 0.1406], ["O", 0.4377, 0.327, 0.2542], ["N", 0.6183, 0.4038, 0.0605], ["O", 0.9542, 0.8813, 0.8209], ["O", 0.2259, 0.4156, 0.872], ["O", 0.4624, 0.9008, 0.1806], ["O", 0.4601, 0.5144, 0.958], ["Y", 0.1174, 0.4695, 0.2097], ["Ti", 0.7763, 0.0666, 0.1523], ["Ti", 0.0674, 0.4297, 0.9113], ["Y", 0.8532, 0.857, 0.9839], ["O", 0.7462, 0.3093, 0.8302], ["O", 0.3045, 0.1056, 0.4085], ["O", 0.9128, 0.0374, 0.0467], ["O", 0.9409, 0.7551, 0.1253], ["N", 0.4001, 0.7254, 0.3559], ["O", 0.768, 0.0859, 0.31], ["Ti", 0.3168, 0.9722, 0.8187], ["Ti", 0.247, 0.72, 0.304], ["O", 0.7818, 0.3611, 0.354], ["O", 0.2122, 0.1279, 0.1271], ["Ti", 0.5229, 0.3941, 0.5895], ["Y", 0.2885, 0.5767, 0.9929], ["Y", 0.5772, 0.9338, 0.0198], ["Y", 0.7666, 0.2114, 0.6646], ["O", 0.0607, 0.2786, 0.9753], ["O", 0.7394, 0.0126, 0.637], ["O", 0.2874, 0.6544, 0.819], ["O", 0.8941, 0.4382, 0.9683]]}, "run_times": ["r²SCAN and HSE06 on the channel's crystal in our DFT code (4 atoms): 11 s on 16 vCPUs (Intel Xeon).", "melt, quench and vibrations of the glass with PET-MAD, 6 runs (103 atoms): 1,602 to 2,187 s each on 4 vCPUs (AMD EPYC).", "r²SCAN relaxation of the glass in our DFT code, 6 runs (103 atoms): 245 to 1,110 s each on 16 vCPUs (AMD EPYC, Intel Xeon).", "levels of the glass in our DFT code, once with HSE06 and twice with dielectric-dependent PBE0, 6 runs (103 atoms): 384 to 641 s each on 16 vCPUs (Intel Xeon).", "melt and quench of the insulator on the channel with PET-MAD, 10 runs (282 atoms): 990 to 2,743 s each on 16 vCPUs (AMD EPYC).", "r²SCAN relaxation of the stack in our DFT code, 10 runs (372 atoms): 400 to 1,207 s each on 16 vCPUs (AMD EPYC, Intel Xeon)."]}